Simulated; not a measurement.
{"material": "amorphous B₀.₈Ca₀.₂O₁.₄ on 4H-SiC", "family": "amorphous insulators on GaN and silicon carbide", "design": {"channel": "4H-SiC", "host": "B", "guest": "Ca", "share": 0.2, "nitrogen": 0}, "what": "one periodic stack of amorphous B₀.₈Ca₀.₂O₁.₄ and 4H-SiC(0001), with two interfaces", "formula": "Ca10B40C120H24O82Si120", "method": "Quenched from the melt with the learned potential PET-MAD, and partly relaxed in r²SCAN with the channel's inner planes held. The barriers use this stack's line-up, HSE06 edges for the channel, and dielectric-dependent PBE0 edges for the vibrating glass. The channel is two mirrored halves, whose backs are capped with hydrogen and face each other across a gap.", "check_against_measurements": {"summary": "Barriers for holes were compared with 18 photoemission values from three groups, mostly of simple oxides on GaN. A change of insulator within one group's values was 0.63 eV off, against 1.03 eV for predicting no change, but among the metal oxides alone it was hardly better than predicting no change. Barriers for electrons failed the same check (1.6 eV off, no better than no change), and oxynitrides, the interface's own dipole and the other properties are unchecked.", "properties": {"barrier for holes": {"bar": "missed, with an error in a change of 0.63 eV, where 0.5 was allowed and predicting no change gives 1.03", "least_change_taken_as_resolved": "0.65 eV"}}, "failed": {"barrier for electrons": "an error in a change of 1.63 eV, against a bar of 0.50 and 1.60 for predicting no change"}}, "known_limit": "Against 12 measured cases on GaN and SiC, ten of this method's conduction edges were within about 0.8 eV, as often high as low. MgO's was about 3 eV too low, and that of an oxide of Al and Ti 1.5 eV too high. So a change in the barrier for electrons between insulators was no better than predicting none.", "caveats": ["By our own rule, a cell is partly crystallised if its cations' strongest Bragg peak is over half a perfect crystal's. Glassy ones have 0.15 to 0.4 of it, and some lie between.", "The hybrid's gaps of these glasses can miss those of real films by about 2 eV either way. Silica's is 9.9 eV against a measured 8.9 (Afanas'ev and Stesmans, 2000), and MgO's barriers on GaN are 2.3 eV for holes and 0.1 for electrons, against a measured 1.2 and 2.8 (Supardan and colleagues, 2019)."], "quench_ps": 13.8, "partly_crystallised": false, "strongest_bragg_peak_of_the_cations": 0.136, "barriers_ev": {"electrons": 2.128, "holes": 3.362}, "r2scan_gap_at_one_k_point_ev": 3.017, "largest_force_left_ev_angstrom": 0.286, "structure_from_learned_potential": {"lattice_angstrom": [[9.228, 5.328, 0.0], [-9.228, 5.328, 0.0], [0.0, 0.0, 48.972]], "sites_fractional": [["Si", 0.9945, 0.4998, 0.559], ["Si", 0.1629, 0.8323, 0.5584], ["Si", 0.9975, 0.998, 0.5616], ["Si", 0.1655, 0.3316, 0.5606], ["Si", 0.3268, 0.67, 0.561], ["Si", 0.3328, 0.1671, 0.5574], ["Si", 0.4998, 0.5043, 0.5584], ["Si", 0.6627, 0.8265, 0.5593], ["Si", 0.4872, 0.99, 0.5612], ["Si", 0.6558, 0.3285, 0.5593], ["Si", 0.8227, 0.6638, 0.56], ["Si", 0.8286, 0.1638, 0.5599], ["C", 0.1608, 0.6645, 0.5461], ["C", 0.3299, 0.9991, 0.5456], ["C", 0.1638, 0.1651, 0.5472], ["C", 0.3289, 0.5016, 0.5482], ["C", 0.4967, 0.831, 0.5472], ["C", 0.4961, 0.3348, 0.5455], ["C", 0.6636, 0.6658, 0.5444], ["C", 0.8307, 0.9985, 0.5478], ["C", 0.6592, 0.1612, 0.5483], ["C", 0.8257, 0.4964, 0.5475], ["C", 0.9943, 0.8303, 0.5476], ["C", 0.9971, 0.3317, 0.5478], ["Si", 0.1658, 0.6662, 0.508], ["Si", 0.3331, 0.9998, 0.5078], ["Si", 0.1658, 0.1661, 0.5084], ["Si", 0.3325, 0.5008, 0.5088], ["Si", 0.4994, 0.8328, 0.5086], ["Si", 0.4997, 0.334, 0.5076], ["Si", 0.6664, 0.6667, 0.5073], ["Si", 0.8329, 0.9995, 0.5088], ["Si", 0.6649, 0.1649, 0.5088], ["Si", 0.8317, 0.4996, 0.5085], ["Si", 0.9987, 0.8328, 0.5087], ["Si", 0.9998, 0.333, 0.5086], ["C", 0.1667, 0.5, 0.4954], ["C", 0.3333, 0.8333, 0.4954], ["C", 0.1667, 1.0, 0.4954], ["C", 0.3333, 0.3333, 0.4954], ["C", 0.5, 0.6667, 0.4954], ["C", 0.5, 0.1667, 0.4954], ["C", 0.6667, 0.5, 0.4954], ["C", 0.8333, 0.8333, 0.4954], ["C", 0.6667, 1.0, 0.4954], ["C", 0.8333, 0.3333, 0.4954], ["C", 0.0, 0.6667, 0.4954], ["C", 0.0, 0.1667, 0.4954], ["Si", 0.1667, 0.5, 0.4568], ["Si", 0.3333, 0.8333, 0.4568], ["Si", 0.1667, 1.0, 0.4568], ["Si", 0.3333, 0.3333, 0.4568], ["Si", 0.5, 0.6667, 0.4568], ["Si", 0.5, 0.1667, 0.4568], ["Si", 0.6667, 0.5, 0.4568], ["Si", 0.8333, 0.8333, 0.4568], ["Si", 0.6667, 1.0, 0.4568], ["Si", 0.8333, 0.3333, 0.4568], ["Si", 0.0, 0.6667, 0.4568], ["Si", 0.0, 0.1667, 0.4568], ["C", 0.1667, 0.6667, 0.4439], ["C", 0.3333, 0.0, 0.4439], ["C", 0.1667, 0.1667, 0.4439], ["C", 0.3333, 0.5, 0.4439], ["C", 0.5, 0.8333, 0.4439], ["C", 0.5, 0.3333, 0.4439], ["C", 0.6667, 0.6667, 0.4439], ["C", 0.8333, 0.0, 0.4439], ["C", 0.6667, 0.1667, 0.4439], ["C", 0.8333, 0.5, 0.4439], ["C", 0.0, 0.8333, 0.4439], ["C", 0.0, 0.3333, 0.4439], ["Si", 0.1667, 0.6667, 0.4053], ["Si", 0.3333, 0.0, 0.4053], ["Si", 0.1667, 0.1667, 0.4053], ["Si", 0.3333, 0.5, 0.4053], ["Si", 0.5, 0.8333, 0.4053], ["Si", 0.5, 0.3333, 0.4053], ["Si", 0.6667, 0.6667, 0.4053], ["Si", 0.8333, 0.0, 0.4053], ["Si", 0.6667, 0.1667, 0.4053], ["Si", 0.8333, 0.5, 0.4053], ["Si", 0.0, 0.8333, 0.4053], ["Si", 0.0, 0.3333, 0.4053], ["C", 1.0, 0.5, 0.3926], ["C", 0.1667, 0.8333, 0.3926], ["C", 0.0, 0.0, 0.3926], ["C", 0.1667, 0.3333, 0.3926], ["C", 0.3333, 0.6667, 0.3926], ["C", 0.3333, 0.1667, 0.3926], ["C", 0.5, 0.5, 0.3926], ["C", 0.6667, 0.8333, 0.3926], ["C", 0.5, 1.0, 0.3926], ["C", 0.6667, 0.3333, 0.3926], ["C", 0.8333, 0.6667, 0.3926], ["C", 0.8333, 0.1667, 0.3926], ["Si", 1.0, 0.5, 0.3539], ["Si", 0.1667, 0.8333, 0.3539], ["Si", 0.0, 0.0, 0.3539], ["Si", 0.1667, 0.3333, 0.3539], ["Si", 0.3333, 0.6667, 0.3539], ["Si", 0.3333, 0.1667, 0.3539], ["Si", 0.5, 0.5, 0.3539], ["Si", 0.6667, 0.8333, 0.3539], ["Si", 0.5, 1.0, 0.3539], ["Si", 0.6667, 0.3333, 0.3539], ["Si", 0.8333, 0.6667, 0.3539], ["Si", 0.8333, 0.1667, 0.3539], ["C", 0.1667, 0.6667, 0.3411], ["C", 0.3333, 0.0, 0.3411], ["C", 0.1667, 0.1667, 0.3411], ["C", 0.3333, 0.5, 0.3411], ["C", 0.5, 0.8333, 0.3411], ["C", 0.5, 0.3333, 0.3411], ["C", 0.6667, 0.6667, 0.3411], ["C", 0.8333, 0.0, 0.3411], ["C", 0.6667, 0.1667, 0.3411], ["C", 0.8333, 0.5, 0.3411], ["C", 0.0, 0.8333, 0.3411], ["C", 0.0, 0.3333, 0.3411], ["H", 0.1667, 0.6667, 0.3192], ["H", 0.3333, 0.0, 0.3192], ["H", 0.1667, 0.1667, 0.3192], ["H", 0.3333, 0.5, 0.3192], ["H", 0.5, 0.8333, 0.3192], ["H", 0.5, 0.3333, 0.3192], ["H", 0.6667, 0.6667, 0.3192], ["H", 0.8333, 0.0, 0.3192], ["H", 0.6667, 0.1667, 0.3192], ["H", 0.8333, 0.5, 0.3192], ["H", 0.0, 0.8333, 0.3192], ["H", 0.0, 0.3333, 0.3192], ["Si", 0.9956, 0.5017, 0.9992], ["Si", 0.1705, 0.8356, 0.9975], ["Si", 0.9988, 0.9968, 0.9993], ["Si", 0.1643, 0.3313, 0.9989], ["Si", 0.3349, 0.6646, 0.0005], ["Si", 0.3376, 0.1682, 0.0002], ["Si", 0.4975, 0.5025, 0.0011], ["Si", 0.6701, 0.834, 0.9996], ["Si", 0.5037, 0.0022, 0.0009], ["Si", 0.6597, 0.3321, 0.0008], ["Si", 0.836, 0.6634, 0.9999], ["Si", 0.8274, 0.1664, 0.0002], ["C", 0.1669, 0.666, 0.0116], ["C", 0.3359, 0.0008, 0.0127], ["C", 0.1668, 0.1653, 0.0116], ["C", 0.3297, 0.4973, 0.0137], ["C", 0.5018, 0.8331, 0.0125], ["C", 0.498, 0.3365, 0.0138], ["C", 0.6692, 0.6673, 0.0122], ["C", 0.8337, 0.0017, 0.0125], ["C", 0.6654, 0.1688, 0.0141], ["C", 0.8298, 0.4966, 0.0134], ["C", 0.0008, 0.8318, 0.0123], ["C", 0.9978, 0.3336, 0.0112], ["Si", 0.1665, 0.6667, 0.0507], ["Si", 0.3335, 0.9998, 0.0512], ["Si", 0.1667, 0.1664, 0.0508], ["Si", 0.3321, 0.499, 0.0517], ["Si", 0.5003, 0.8333, 0.0513], ["Si", 0.4996, 0.3339, 0.0518], ["Si", 0.6675, 0.667, 0.0512], ["Si", 0.8334, 0.0001, 0.0512], ["Si", 0.6665, 0.1673, 0.0519], ["Si", 0.8328, 0.4993, 0.0516], ["Si", 0.0004, 0.8331, 0.0509], ["Si", 0.9997, 0.3337, 0.0508], ["C", 0.1667, 0.5, 0.0642], ["C", 0.3333, 0.8333, 0.0642], ["C", 0.1667, 1.0, 0.0642], ["C", 0.3333, 0.3333, 0.0642], ["C", 0.5, 0.6667, 0.0642], ["C", 0.5, 0.1667, 0.0642], ["C", 0.6667, 0.5, 0.0642], ["C", 0.8333, 0.8333, 0.0642], ["C", 0.6667, 1.0, 0.0642], ["C", 0.8333, 0.3333, 0.0642], ["C", 0.0, 0.6667, 0.0642], ["C", 0.0, 0.1667, 0.0642], ["Si", 0.1667, 0.5, 0.1028], ["Si", 0.3333, 0.8333, 0.1028], ["Si", 0.1667, 1.0, 0.1028], ["Si", 0.3333, 0.3333, 0.1028], ["Si", 0.5, 0.6667, 0.1028], ["Si", 0.5, 0.1667, 0.1028], ["Si", 0.6667, 0.5, 0.1028], ["Si", 0.8333, 0.8333, 0.1028], ["Si", 0.6667, 1.0, 0.1028], ["Si", 0.8333, 0.3333, 0.1028], ["Si", 0.0, 0.6667, 0.1028], ["Si", 0.0, 0.1667, 0.1028], ["C", 0.1667, 0.6667, 0.1157], ["C", 0.3333, 0.0, 0.1157], ["C", 0.1667, 0.1667, 0.1157], ["C", 0.3333, 0.5, 0.1157], ["C", 0.5, 0.8333, 0.1157], ["C", 0.5, 0.3333, 0.1157], ["C", 0.6667, 0.6667, 0.1157], ["C", 0.8333, 0.0, 0.1157], ["C", 0.6667, 0.1667, 0.1157], ["C", 0.8333, 0.5, 0.1157], ["C", 0.0, 0.8333, 0.1157], ["C", 0.0, 0.3333, 0.1157], ["Si", 0.1667, 0.6667, 0.1543], ["Si", 0.3333, 0.0, 0.1543], ["Si", 0.1667, 0.1667, 0.1543], ["Si", 0.3333, 0.5, 0.1543], ["Si", 0.5, 0.8333, 0.1543], ["Si", 0.5, 0.3333, 0.1543], ["Si", 0.6667, 0.6667, 0.1543], ["Si", 0.8333, 0.0, 0.1543], ["Si", 0.6667, 0.1667, 0.1543], ["Si", 0.8333, 0.5, 0.1543], ["Si", 0.0, 0.8333, 0.1543], ["Si", 0.0, 0.3333, 0.1543], ["C", 1.0, 0.5, 0.167], ["C", 0.1667, 0.8333, 0.167], ["C", 0.0, 0.0, 0.167], ["C", 0.1667, 0.3333, 0.167], ["C", 0.3333, 0.6667, 0.167], ["C", 0.3333, 0.1667, 0.167], ["C", 0.5, 0.5, 0.167], ["C", 0.6667, 0.8333, 0.167], ["C", 0.5, 1.0, 0.167], ["C", 0.6667, 0.3333, 0.167], ["C", 0.8333, 0.6667, 0.167], ["C", 0.8333, 0.1667, 0.167], ["Si", 1.0, 0.5, 0.2057], ["Si", 0.1667, 0.8333, 0.2057], ["Si", 0.0, 0.0, 0.2057], ["Si", 0.1667, 0.3333, 0.2057], ["Si", 0.3333, 0.6667, 0.2057], ["Si", 0.3333, 0.1667, 0.2057], ["Si", 0.5, 0.5, 0.2057], ["Si", 0.6667, 0.8333, 0.2057], ["Si", 0.5, 1.0, 0.2057], ["Si", 0.6667, 0.3333, 0.2057], ["Si", 0.8333, 0.6667, 0.2057], ["Si", 0.8333, 0.1667, 0.2057], ["C", 0.1667, 0.6667, 0.2185], ["C", 0.3333, 0.0, 0.2185], ["C", 0.1667, 0.1667, 0.2185], ["C", 0.3333, 0.5, 0.2185], ["C", 0.5, 0.8333, 0.2185], ["C", 0.5, 0.3333, 0.2185], ["C", 0.6667, 0.6667, 0.2185], ["C", 0.8333, 0.0, 0.2185], ["C", 0.6667, 0.1667, 0.2185], ["C", 0.8333, 0.5, 0.2185], ["C", 0.0, 0.8333, 0.2185], ["C", 0.0, 0.3333, 0.2185], ["H", 0.1667, 0.6667, 0.2404], ["H", 0.3333, 0.0, 0.2404], ["H", 0.1667, 0.1667, 0.2404], ["H", 0.3333, 0.5, 0.2404], ["H", 0.5, 0.8333, 0.2404], ["H", 0.5, 0.3333, 0.2404], ["H", 0.6667, 0.6667, 0.2404], ["H", 0.8333, 0.0, 0.2404], ["H", 0.6667, 0.1667, 0.2404], ["H", 0.8333, 0.5, 0.2404], ["H", 0.0, 0.8333, 0.2404], ["H", 0.0, 0.3333, 0.2404], ["B", 0.1777, 0.3635, 0.9379], ["O", 0.1327, 0.2383, 0.6393], ["B", 0.6024, 0.6475, 0.79], ["O", 0.6773, 0.8322, 0.9664], ["B", 0.6766, 0.1545, 0.766], ["O", 0.4817, 0.5126, 0.9676], ["O", 0.581, 0.8108, 0.9221], ["O", 0.7879, 0.6567, 0.5928], ["O", 0.5251, 0.9259, 0.6632], ["O", 0.4729, 0.6314, 0.6644], ["O", 0.0603, 0.6665, 0.6605], ["B", 0.831, 0.7525, 0.8189], ["O", 0.9672, 0.2615, 0.6719], ["B", 0.6525, 0.6509, 0.6014], ["O", 0.5381, 0.5039, 0.8022], ["O", 0.9485, 0.8904, 0.8225], ["O", 0.7194, 0.0684, 0.6352], ["Ca", 0.2896, 0.6485, 0.9038], ["B", 0.9579, 0.6043, 0.9034], ["O", 0.8089, 0.6451, 0.8372], ["O", 0.1812, 0.8431, 0.9654], ["B", 0.1753, 0.1895, 0.7553], ["O", 0.6899, 0.2108, 0.8672], ["O", 0.6609, 0.0592, 0.9265], ["B", 0.1178, 0.4564, 0.839], ["O", 0.2869, 0.2286, 0.7408], ["B", 0.5474, 0.9217, 0.9179], ["O", 0.5754, 0.0323, 0.7605], ["O", 0.7779, 0.28, 0.7741], ["O", 0.1314, 0.4526, 0.7157], ["O", 0.6644, 0.7956, 0.5921], ["O", 0.5235, 0.5263, 0.5912], ["O", 0.7134, 0.1499, 0.6805], ["O", 0.0196, 0.0683, 0.6733], ["O", 0.3744, 0.5223, 0.7095], ["O", 0.0562, 0.3301, 0.8478], ["O", 0.6458, 0.66, 0.6311], ["O", 0.0987, 0.674, 0.904], ["O", 0.2068, 0.3165, 0.686], ["B", 0.1378, 0.3322, 0.6202], ["O", 0.0833, 0.0087, 0.9213], ["O", 0.1846, 0.839, 0.5914], ["O", 0.8103, 0.0611, 0.8608], ["Ca", 0.4124, 0.7692, 0.754], ["B", 0.7015, 0.8503, 0.9389], ["O", 0.1681, 0.5801, 0.8269], ["O", 0.3506, 0.5498, 0.8686], ["O", 0.7971, 0.1557, 0.9669], ["O", 0.5281, 0.6813, 0.7737], ["B", 0.3897, 0.5521, 0.956], ["O", 0.8432, 0.3298, 0.6274], ["O", 0.8306, 0.1636, 0.5938], ["O", 0.3524, 0.6479, 0.9672], ["B", 0.7601, 0.7042, 0.6884], ["O", 0.8701, 0.3016, 0.7128], ["O", 0.9908, 0.9896, 0.9666], ["O", 0.1051, 0.0671, 0.8533], ["O", 0.1734, 0.3235, 0.5937], ["B", 0.4868, 0.2352, 0.6049], ["O", 0.5324, 0.0168, 0.9675], ["Ca", 0.8321, 0.9074, 0.6279], ["Ca", 0.0385, 0.1508, 0.8169], ["O", 0.494, 0.2248, 0.9262], ["B", 0.9019, 0.9968, 0.6898], ["B", 0.8586, 0.191, 0.6928], ["B", 0.5174, 0.3271, 0.6516], ["B", 0.7481, 0.1348, 0.864], ["O", 0.501, 0.4295, 0.8735], ["O", 0.8707, 0.5736, 0.8789], ["O", 0.8623, 0.5397, 0.9254], ["B", 0.9142, 0.4093, 0.7724], ["Ca", 0.8252, 0.4038, 0.6729], ["O", 0.272, 0.3315, 0.8093], ["B", 0.2132, 0.7457, 0.6553], ["Ca", 0.4382, 0.3511, 0.706], ["O", 0.4478, 0.9607, 0.594], ["O", 0.3555, 0.1768, 0.5913], ["O", 0.2924, 0.7465, 0.6777], ["Ca", 0.0084, 0.1219, 0.8902], ["O", 0.421, 0.8932, 0.9081], ["O", 0.0982, 0.435, 0.6266], ["O", 0.9813, 0.4627, 0.7485], ["B", 0.6657, 0.0828, 0.9539], ["B", 0.078, 0.2246, 0.6681], ["O", 0.8426, 0.6431, 0.9665], ["O", 0.8443, 0.6453, 0.6782], ["B", 0.028, 0.9283, 0.8474], ["B", 0.5286, 0.5717, 0.6471], ["B", 0.6514, 0.05, 0.6608], ["O", 0.4757, 0.2147, 0.6327], ["O", 0.8543, 0.0686, 0.7056], ["B", 0.4021, 0.4175, 0.8056], ["O", 0.0076, 0.816, 0.8641], ["O", 0.4986, 0.7757, 0.7023], ["B", 0.5001, 0.2467, 0.9528], ["O", 0.2784, 0.8234, 0.6326], ["O", 0.6233, 0.6177, 0.6989], ["B", 0.7929, 0.1879, 0.619], ["O", 0.3138, 0.6985, 0.5935], ["O", 0.9775, 0.475, 0.796], ["O", 0.8153, 0.8491, 0.6866], ["O", 0.3666, 0.1801, 0.9671], ["B", 0.9795, 0.4268, 0.6149], ["O", 0.6191, 0.3042, 0.5926], ["O", 0.6323, 0.3215, 0.9674], ["O", 0.319, 0.4863, 0.9322], ["B", 0.2307, 0.4293, 0.7024], ["B", 0.8974, 0.6775, 0.8599], ["B", 0.3087, 0.8254, 0.6032], ["O", 0.972, 0.5095, 0.9658], ["B", 0.4413, 0.8161, 0.6807], ["B", 0.9755, 0.967, 0.9389], ["O", 0.9815, 0.499, 0.5924], ["B", 0.4254, 0.4888, 0.8713], ["O", 0.0859, 0.305, 0.9181], ["O", 0.4701, 0.4238, 0.6468], ["Ca", 0.2754, 0.9759, 0.9282], ["B", 0.8955, 0.5653, 0.9529], ["Ca", 0.6443, 0.3569, 0.8931], ["Ca", 0.1791, 0.0099, 0.6229], ["B", 0.4938, 0.6407, 0.6938], ["O", 0.8347, 0.9071, 0.9273], ["O", 0.064, 0.151, 0.7696], ["O", 0.7448, 0.7365, 0.7974], ["O", 0.0042, 0.9987, 0.5944], ["B", 0.9671, 0.7247, 0.6601], ["O", 0.2153, 0.6759, 0.7809], ["O", 0.5838, 0.329, 0.6749], ["O", 0.9857, 0.8321, 0.6445], ["B", 0.9943, 0.3989, 0.7252], ["O", 0.1591, 0.3284, 0.9658], ["B", 0.1261, 0.5866, 0.7987]]}, "structure_after_r2scan": {"lattice_angstrom": [[9.228, 5.328, 0.0], [-9.228, 5.328, 0.0], [0.0, 0.0, 48.972]], "sites_fractional": [["Si", 0.9978, 0.5016, 0.559], ["Si", 0.1659, 0.834, 0.5586], ["Si", 0.0015, 0.0001, 0.5613], ["Si", 0.1686, 0.3332, 0.5606], ["Si", 0.3299, 0.6718, 0.5607], ["Si", 0.3365, 0.169, 0.5576], ["Si", 0.5025, 0.5055, 0.5586], ["Si", 0.665, 0.8282, 0.5589], ["Si", 0.4911, 0.9925, 0.5608], ["Si", 0.6595, 0.3306, 0.5592], ["Si", 0.8268, 0.6661, 0.5595], ["Si", 0.8313, 0.165, 0.56], ["C", 0.1632, 0.666, 0.5461], ["C", 0.3323, 0.0008, 0.5457], ["C", 0.1672, 0.1671, 0.5473], ["C", 0.3316, 0.5028, 0.5483], ["C", 0.4995, 0.8327, 0.547], ["C", 0.4991, 0.3365, 0.5457], ["C", 0.6658, 0.6669, 0.5444], ["C", 0.8333, 0.0, 0.5479], ["C", 0.6626, 0.1633, 0.5484], ["C", 0.829, 0.4981, 0.5476], ["C", 0.9976, 0.8321, 0.5476], ["C", 0.9994, 0.3328, 0.548], ["Si", 0.1661, 0.6664, 0.5081], ["Si", 0.3333, 0.0, 0.5078], ["Si", 0.1665, 0.1664, 0.5084], ["Si", 0.333, 0.501, 0.5088], ["Si", 0.4999, 0.8331, 0.5085], ["Si", 0.5001, 0.3343, 0.5077], ["Si", 0.6665, 0.6667, 0.5073], ["Si", 0.8334, 0.9998, 0.5087], ["Si", 0.6654, 0.1652, 0.5088], ["Si", 0.8322, 0.4998, 0.5084], ["Si", 0.9994, 0.8331, 0.5086], ["Si", 0.0002, 0.3331, 0.5087], ["C", 0.1667, 0.5, 0.4954], ["C", 0.3333, 0.8333, 0.4954], ["C", 0.1667, 1.0, 0.4954], ["C", 0.3333, 0.3333, 0.4954], ["C", 0.5, 0.6667, 0.4954], ["C", 0.5, 0.1667, 0.4954], ["C", 0.6667, 0.5, 0.4954], ["C", 0.8333, 0.8333, 0.4954], ["C", 0.6667, 1.0, 0.4954], ["C", 0.8333, 0.3333, 0.4954], ["C", 0.0, 0.6667, 0.4954], ["C", 0.0, 0.1667, 0.4954], ["Si", 0.1667, 0.5, 0.4568], ["Si", 0.3333, 0.8333, 0.4568], ["Si", 0.1667, 1.0, 0.4568], ["Si", 0.3333, 0.3333, 0.4568], ["Si", 0.5, 0.6667, 0.4568], ["Si", 0.5, 0.1667, 0.4568], ["Si", 0.6667, 0.5, 0.4568], ["Si", 0.8333, 0.8333, 0.4568], ["Si", 0.6667, 1.0, 0.4568], ["Si", 0.8333, 0.3333, 0.4568], ["Si", 0.0, 0.6667, 0.4568], ["Si", 0.0, 0.1667, 0.4568], ["C", 0.1667, 0.6667, 0.4439], ["C", 0.3333, 0.0, 0.4439], ["C", 0.1667, 0.1667, 0.4439], ["C", 0.3333, 0.5, 0.4439], ["C", 0.5, 0.8333, 0.4439], ["C", 0.5, 0.3333, 0.4439], ["C", 0.6667, 0.6667, 0.4439], ["C", 0.8333, 0.0, 0.4439], ["C", 0.6667, 0.1667, 0.4439], ["C", 0.8333, 0.5, 0.4439], ["C", 0.0, 0.8333, 0.4439], ["C", 0.0, 0.3333, 0.4439], ["Si", 0.1667, 0.6667, 0.4053], ["Si", 0.3333, 0.0, 0.4053], ["Si", 0.1667, 0.1667, 0.4053], ["Si", 0.3333, 0.5, 0.4053], ["Si", 0.5, 0.8333, 0.4053], ["Si", 0.5, 0.3333, 0.4053], ["Si", 0.6667, 0.6667, 0.4053], ["Si", 0.8333, 0.0, 0.4053], ["Si", 0.6667, 0.1667, 0.4053], ["Si", 0.8333, 0.5, 0.4053], ["Si", 0.0, 0.8333, 0.4053], ["Si", 0.0, 0.3333, 0.4053], ["C", 1.0, 0.5, 0.3926], ["C", 0.1667, 0.8333, 0.3926], ["C", 0.0, 0.0, 0.3926], ["C", 0.1667, 0.3333, 0.3926], ["C", 0.3333, 0.6667, 0.3926], ["C", 0.3333, 0.1667, 0.3926], ["C", 0.5, 0.5, 0.3926], ["C", 0.6667, 0.8333, 0.3926], ["C", 0.5, 1.0, 0.3926], ["C", 0.6667, 0.3333, 0.3926], ["C", 0.8333, 0.6667, 0.3926], ["C", 0.8333, 0.1667, 0.3926], ["Si", 1.0, 0.5, 0.3539], ["Si", 0.1667, 0.8333, 0.3539], ["Si", 0.0, 0.0, 0.3539], ["Si", 0.1667, 0.3333, 0.3539], ["Si", 0.3333, 0.6667, 0.3539], ["Si", 0.3333, 0.1667, 0.3539], ["Si", 0.5, 0.5, 0.3539], ["Si", 0.6667, 0.8333, 0.3539], ["Si", 0.5, 1.0, 0.3539], ["Si", 0.6667, 0.3333, 0.3539], ["Si", 0.8333, 0.6667, 0.3539], ["Si", 0.8333, 0.1667, 0.3539], ["C", 0.1667, 0.6667, 0.3411], ["C", 0.3333, 0.0, 0.3411], ["C", 0.1667, 0.1667, 0.3411], ["C", 0.3333, 0.5, 0.3411], ["C", 0.5, 0.8333, 0.3411], ["C", 0.5, 0.3333, 0.3411], ["C", 0.6667, 0.6667, 0.3411], ["C", 0.8333, 0.0, 0.3411], ["C", 0.6667, 0.1667, 0.3411], ["C", 0.8333, 0.5, 0.3411], ["C", 0.0, 0.8333, 0.3411], ["C", 0.0, 0.3333, 0.3411], ["H", 0.1667, 0.6667, 0.3192], ["H", 0.3333, 0.0, 0.3192], ["H", 0.1667, 0.1667, 0.3192], ["H", 0.3333, 0.5, 0.3192], ["H", 0.5, 0.8333, 0.3192], ["H", 0.5, 0.3333, 0.3192], ["H", 0.6667, 0.6667, 0.3192], ["H", 0.8333, 0.0, 0.3192], ["H", 0.6667, 0.1667, 0.3192], ["H", 0.8333, 0.5, 0.3192], ["H", 0.0, 0.8333, 0.3192], ["H", 0.0, 0.3333, 0.3192], ["Si", 0.9964, 0.5022, 0.9995], ["Si", 0.1715, 0.8366, 0.9975], ["Si", 0.9987, 0.9976, 0.9992], ["Si", 0.1648, 0.3315, 0.9991], ["Si", 0.3352, 0.6644, 0.0004], ["Si", 0.3377, 0.1683, 0.0004], ["Si", 0.4994, 0.5026, 0.0017], ["Si", 0.6704, 0.834, 0.9997], ["Si", 0.504, 0.0025, 0.001], ["Si", 0.6602, 0.3322, 0.0009], ["Si", 0.8365, 0.6646, 0.0003], ["Si", 0.8279, 0.1666, 0.0002], ["C", 0.1677, 0.6665, 0.0114], ["C", 0.3362, 0.0011, 0.0126], ["C", 0.1669, 0.1656, 0.0115], ["C", 0.3304, 0.4975, 0.0136], ["C", 0.5017, 0.8328, 0.0123], ["C", 0.4984, 0.3364, 0.0138], ["C", 0.67, 0.6679, 0.0124], ["C", 0.834, 0.0019, 0.0124], ["C", 0.6661, 0.1693, 0.014], ["C", 0.8302, 0.4969, 0.0134], ["C", 0.0018, 0.8332, 0.0121], ["C", 0.9984, 0.3341, 0.0111], ["Si", 0.1668, 0.6667, 0.0507], ["Si", 0.3335, 0.9999, 0.0511], ["Si", 0.1668, 0.1663, 0.0508], ["Si", 0.3321, 0.4989, 0.0517], ["Si", 0.5002, 0.8332, 0.0512], ["Si", 0.4996, 0.3338, 0.0519], ["Si", 0.6678, 0.6672, 0.0513], ["Si", 0.8333, 0.0002, 0.0511], ["Si", 0.6666, 0.1674, 0.0519], ["Si", 0.8326, 0.499, 0.0516], ["Si", 0.0006, 0.8334, 0.0508], ["Si", 0.9996, 0.3336, 0.0508], ["C", 0.1667, 0.5, 0.0642], ["C", 0.3333, 0.8333, 0.0642], ["C", 0.1667, 1.0, 0.0642], ["C", 0.3333, 0.3333, 0.0642], ["C", 0.5, 0.6667, 0.0642], ["C", 0.5, 0.1667, 0.0642], ["C", 0.6667, 0.5, 0.0642], ["C", 0.8333, 0.8333, 0.0642], ["C", 0.6667, 1.0, 0.0642], ["C", 0.8333, 0.3333, 0.0642], ["C", 0.0, 0.6667, 0.0642], ["C", 0.0, 0.1667, 0.0642], ["Si", 0.1667, 0.5, 0.1028], ["Si", 0.3333, 0.8333, 0.1028], ["Si", 0.1667, 1.0, 0.1028], ["Si", 0.3333, 0.3333, 0.1028], ["Si", 0.5, 0.6667, 0.1028], ["Si", 0.5, 0.1667, 0.1028], ["Si", 0.6667, 0.5, 0.1028], ["Si", 0.8333, 0.8333, 0.1028], ["Si", 0.6667, 1.0, 0.1028], ["Si", 0.8333, 0.3333, 0.1028], ["Si", 0.0, 0.6667, 0.1028], ["Si", 0.0, 0.1667, 0.1028], ["C", 0.1667, 0.6667, 0.1157], ["C", 0.3333, 0.0, 0.1157], ["C", 0.1667, 0.1667, 0.1157], ["C", 0.3333, 0.5, 0.1157], ["C", 0.5, 0.8333, 0.1157], ["C", 0.5, 0.3333, 0.1157], ["C", 0.6667, 0.6667, 0.1157], ["C", 0.8333, 0.0, 0.1157], ["C", 0.6667, 0.1667, 0.1157], ["C", 0.8333, 0.5, 0.1157], ["C", 0.0, 0.8333, 0.1157], ["C", 0.0, 0.3333, 0.1157], ["Si", 0.1667, 0.6667, 0.1543], ["Si", 0.3333, 0.0, 0.1543], ["Si", 0.1667, 0.1667, 0.1543], ["Si", 0.3333, 0.5, 0.1543], ["Si", 0.5, 0.8333, 0.1543], ["Si", 0.5, 0.3333, 0.1543], ["Si", 0.6667, 0.6667, 0.1543], ["Si", 0.8333, 0.0, 0.1543], ["Si", 0.6667, 0.1667, 0.1543], ["Si", 0.8333, 0.5, 0.1543], ["Si", 0.0, 0.8333, 0.1543], ["Si", 0.0, 0.3333, 0.1543], ["C", 1.0, 0.5, 0.167], ["C", 0.1667, 0.8333, 0.167], ["C", 0.0, 0.0, 0.167], ["C", 0.1667, 0.3333, 0.167], ["C", 0.3333, 0.6667, 0.167], ["C", 0.3333, 0.1667, 0.167], ["C", 0.5, 0.5, 0.167], ["C", 0.6667, 0.8333, 0.167], ["C", 0.5, 1.0, 0.167], ["C", 0.6667, 0.3333, 0.167], ["C", 0.8333, 0.6667, 0.167], ["C", 0.8333, 0.1667, 0.167], ["Si", 1.0, 0.5, 0.2057], ["Si", 0.1667, 0.8333, 0.2057], ["Si", 0.0, 0.0, 0.2057], ["Si", 0.1667, 0.3333, 0.2057], ["Si", 0.3333, 0.6667, 0.2057], ["Si", 0.3333, 0.1667, 0.2057], ["Si", 0.5, 0.5, 0.2057], ["Si", 0.6667, 0.8333, 0.2057], ["Si", 0.5, 1.0, 0.2057], ["Si", 0.6667, 0.3333, 0.2057], ["Si", 0.8333, 0.6667, 0.2057], ["Si", 0.8333, 0.1667, 0.2057], ["C", 0.1667, 0.6667, 0.2185], ["C", 0.3333, 0.0, 0.2185], ["C", 0.1667, 0.1667, 0.2185], ["C", 0.3333, 0.5, 0.2185], ["C", 0.5, 0.8333, 0.2185], ["C", 0.5, 0.3333, 0.2185], ["C", 0.6667, 0.6667, 0.2185], ["C", 0.8333, 0.0, 0.2185], ["C", 0.6667, 0.1667, 0.2185], ["C", 0.8333, 0.5, 0.2185], ["C", 0.0, 0.8333, 0.2185], ["C", 0.0, 0.3333, 0.2185], ["H", 0.1667, 0.6667, 0.2404], ["H", 0.3333, 0.0, 0.2404], ["H", 0.1667, 0.1667, 0.2404], ["H", 0.3333, 0.5, 0.2404], ["H", 0.5, 0.8333, 0.2404], ["H", 0.5, 0.3333, 0.2404], ["H", 0.6667, 0.6667, 0.2404], ["H", 0.8333, 0.0, 0.2404], ["H", 0.6667, 0.1667, 0.2404], ["H", 0.8333, 0.5, 0.2404], ["H", 0.0, 0.8333, 0.2404], ["H", 0.0, 0.3333, 0.2404], ["B", 0.1798, 0.377, 0.9388], ["O", 0.1567, 0.2533, 0.6402], ["B", 0.6488, 0.6322, 0.7854], ["O", 0.6762, 0.8309, 0.9664], ["B", 0.7502, 0.1195, 0.7699], ["O", 0.4882, 0.5139, 0.9681], ["O", 0.5786, 0.812, 0.9225], ["O", 0.7952, 0.6626, 0.5923], ["O", 0.5319, 0.9625, 0.666], ["O", 0.4895, 0.6481, 0.6633], ["O", 0.0757, 0.6805, 0.6605], ["B", 0.8564, 0.7751, 0.818], ["O", 0.9959, 0.2802, 0.6726], ["B", 0.6597, 0.6546, 0.601], ["O", 0.5844, 0.5085, 0.804], ["O", 0.959, 0.9176, 0.8229], ["O", 0.7315, 0.076, 0.6369], ["Ca", 0.2628, 0.6561, 0.9165], ["B", 0.9591, 0.6316, 0.9054], ["O", 0.8346, 0.6698, 0.8369], ["O", 0.1849, 0.844, 0.9653], ["B", 0.2156, 0.2397, 0.7576], ["O", 0.7088, 0.2563, 0.8671], ["O", 0.6598, 0.0603, 0.9267], ["B", 0.2286, 0.5023, 0.8502], ["O", 0.3251, 0.2694, 0.7431], ["B", 0.5436, 0.9228, 0.9189], ["O", 0.6461, 0.0033, 0.7626], ["O", 0.853, 0.2376, 0.7807], ["O", 0.1603, 0.4635, 0.7192], ["O", 0.6677, 0.7979, 0.5919], ["O", 0.5297, 0.5288, 0.5915], ["O", 0.7422, 0.1706, 0.6818], ["O", 0.0534, 0.09, 0.6762], ["O", 0.4023, 0.5509, 0.7098], ["O", 0.1264, 0.3714, 0.8556], ["O", 0.6611, 0.667, 0.6309], ["O", 0.0984, 0.7181, 0.9085], ["O", 0.2376, 0.3406, 0.6866], ["B", 0.1525, 0.3404, 0.6205], ["O", 0.0864, 0.0485, 0.9213], ["O", 0.1902, 0.8425, 0.5917], ["O", 0.8478, 0.1314, 0.8541], ["Ca", 0.4643, 0.7378, 0.7506], ["B", 0.7005, 0.8528, 0.9391], ["O", 0.261, 0.5897, 0.8281], ["O", 0.3431, 0.5769, 0.8725], ["O", 0.7984, 0.1569, 0.9669], ["O", 0.5829, 0.6307, 0.763], ["B", 0.3966, 0.5506, 0.9562], ["O", 0.8561, 0.3338, 0.6278], ["O", 0.8326, 0.1616, 0.5942], ["O", 0.3515, 0.6436, 0.9666], ["B", 0.7916, 0.7291, 0.6907], ["O", 0.9012, 0.3302, 0.7129], ["O", 0.9906, 0.9906, 0.9664], ["O", 0.112, 0.0966, 0.8542], ["O", 0.1786, 0.3245, 0.5938], ["B", 0.4953, 0.243, 0.6052], ["O", 0.5337, 0.0186, 0.9676], ["Ca", 0.8384, 0.9136, 0.6255], ["Ca", 0.0648, 0.2104, 0.8198], ["O", 0.4941, 0.2347, 0.926], ["B", 0.9393, 0.0212, 0.6936], ["B", 0.889, 0.2142, 0.6936], ["B", 0.5331, 0.338, 0.6524], ["B", 0.7765, 0.1933, 0.8602], ["O", 0.5223, 0.4911, 0.8802], ["O", 0.8793, 0.6056, 0.8806], ["O", 0.8634, 0.5423, 0.9258], ["B", 0.9791, 0.3787, 0.7774], ["Ca", 0.8491, 0.4224, 0.6728], ["O", 0.3208, 0.3415, 0.8145], ["B", 0.2284, 0.7572, 0.6554], ["Ca", 0.4816, 0.3873, 0.7088], ["O", 0.4543, 0.965, 0.5938], ["O", 0.3634, 0.1816, 0.5916], ["O", 0.308, 0.7607, 0.6781], ["Ca", 0.0313, 0.1784, 0.8892], ["O", 0.4135, 0.8935, 0.911], ["O", 0.1102, 0.4415, 0.6264], ["O", 0.0043, 0.4495, 0.7538], ["B", 0.6664, 0.0848, 0.9541], ["B", 0.1077, 0.2438, 0.6693], ["O", 0.8435, 0.6444, 0.9668], ["O", 0.8643, 0.662, 0.6789], ["B", 0.036, 0.9587, 0.848], ["B", 0.5445, 0.583, 0.6472], ["B", 0.6691, 0.0718, 0.6626], ["O", 0.4855, 0.2267, 0.6332], ["O", 0.886, 0.0951, 0.7075], ["B", 0.4487, 0.4232, 0.8085], ["O", 0.0182, 0.848, 0.8653], ["O", 0.5261, 0.8008, 0.7004], ["B", 0.5004, 0.2502, 0.9528], ["O", 0.2933, 0.8306, 0.6326], ["O", 0.6476, 0.645, 0.6975], ["B", 0.8021, 0.1917, 0.6194], ["O", 0.3194, 0.7021, 0.5933], ["O", 0.0603, 0.4347, 0.8001], ["O", 0.8658, 0.8721, 0.6958], ["O", 0.3671, 0.1804, 0.9671], ["B", 0.9907, 0.4317, 0.6147], ["O", 0.627, 0.3098, 0.5928], ["O", 0.6327, 0.3227, 0.9674], ["O", 0.3282, 0.4843, 0.9321], ["B", 0.2585, 0.4492, 0.7035], ["B", 0.9134, 0.7086, 0.8608], ["B", 0.317, 0.8303, 0.6028], ["O", 0.9753, 0.5128, 0.9659], ["B", 0.4568, 0.8408, 0.681], ["B", 0.9755, 0.9859, 0.9385], ["O", 0.9882, 0.5023, 0.5925], ["B", 0.4341, 0.5326, 0.8773], ["O", 0.0834, 0.3504, 0.9199], ["O", 0.4871, 0.4367, 0.6487], ["Ca", 0.2645, 0.985, 0.9284], ["B", 0.8967, 0.5674, 0.9536], ["Ca", 0.6548, 0.3854, 0.8963], ["Ca", 0.1902, 0.019, 0.6226], ["B", 0.5179, 0.6648, 0.692], ["O", 0.8337, 0.914, 0.9273], ["O", 0.106, 0.2105, 0.7718], ["O", 0.779, 0.7451, 0.7946], ["O", 0.0123, 0.0033, 0.5942], ["B", 0.9835, 0.7404, 0.6605], ["O", 0.2834, 0.6333, 0.7801], ["O", 0.6052, 0.342, 0.675], ["O", 0.9972, 0.8472, 0.6452], ["B", 0.022, 0.41, 0.7279], ["O", 0.162, 0.3303, 0.9657], ["B", 0.2077, 0.5604, 0.8012]]}, "definitions": "The barrier for holes is the channel's valence edge less the insulator's, and that for electrons is the insulator's conduction edge less the channel's. By our own rule, the glass's valence edge passes over one filled level for every 20 anions, which in oxides usually puts it 0.2 to 0.7 eV under the highest, and with nitrogen can put it further. Its conduction edge passes over up to as many empty levels that are spread over fewer than ten atoms.", "run_times": ["r²SCAN and HSE06 on the channel's crystal (8 atoms): 8 s on 16 vCPUs (Intel Xeon).", "melt, quench and vibrations of the glass with PET-MAD, 6 runs (132 atoms): 2,603 to 2,771 s each on 4 vCPUs (AMD EPYC).", "r²SCAN relaxation of the glass in the DFT code, 6 runs (132 atoms): 469 to 1,040 s each on 16 vCPUs (Intel Xeon).", "levels of the glass in the DFT code, once with HSE06 and twice with dielectric-dependent PBE0, 6 runs (132 atoms): 248 to 482 s each on 16 vCPUs (AMD EPYC, Intel Xeon).", "melt and quench of the insulator on the channel with PET-MAD, 10 runs (300 atoms): 703 to 1,943 s each on 16 vCPUs (AMD EPYC, Intel Xeon).", "r²SCAN relaxation of the stack in the DFT code, 10 runs (396 atoms): 259 to 639 s each on 16 vCPUs (AMD EPYC, Intel Xeon)."]}